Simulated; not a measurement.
{"formula": "CdMnSnCl6", "space_group": "P-31c", "property": "electric field gradients and quadrupole couplings", "method": {"name": "r²SCAN+U+rVV10 (U = 1.7 eV on Mn)", "program": "dft", "known_error": "In our tests on 74 crystals, none a known magnet or with a U, 83 quadrupole couplings lay typically 10% from the measured ones, but small ones can be far off, and in four salts with nearly degenerate d orbitals Fe's Mössbauer splittings were mostly 1.6 to 3 times too large."}, "notes": ["The gradients are for atoms at rest. Vzz is the tensor's principal value of largest size. A coupling is the size of eQVzz/h, for the isotope's tabulated quadrupole moment Q (Stone, IAEA, INDC(NDS)-0833, 2021).", "Spin–orbit coupling is left out, which can move the gradients at and beside Sn. In our tests it moved some heavy elements' by next to nothing, and Bi's in Bi₂Se₃ by over half.", "The gradients are those of the magnetic state, whose order, uneven filling of the orbitals or slight distortion can give a site a gradient or an asymmetry that the structure's symmetry forbids. Where it makes a site's atoms differ, the largest is given. An NQR line leaves out the hyperfine field of that order, which would split it.", "The remaining notes are on the crystal's structure and ground state.", "In our tests on five chlorides and bromides, the gap in r²SCAN with a U was up to 1.5 eV too narrow.", "With spin–orbit coupling a gap in r²SCAN+U+rVV10 is usually too narrow, so it needn't be nearer the real one than the gap without.", "r²SCAN+U+rVV10 can choose the wrong magnetic order, or give one to a crystal that really has none."], "structure": {"cell": {"a": 6.607, "c": 12.178}, "sites": [["Cd", "2c", "1/3", "2/3", 0.25], ["Mn", "2d", "2/3", "1/3", 0.25], ["Sn", "2b", 0, 0, 0], ["Cl", "12i", 0.01, 0.3615, 0.6306]], "relaxed_in": "r²SCAN+U+rVV10 (U = 1.7 eV on Mn)", "starting_structure": "a calculated one from the Alexandria database"}, "values": {"sites": {"Cd": {"Vzz_1e21_V_per_m2": 0.99, "asymmetry": 0.0}, "Mn": {"Vzz_1e21_V_per_m2": 0.087, "asymmetry": 0.0, "isotope": "55Mn", "quadrupole_coupling_size_MHz": 0.693, "highest_NQR_line_MHz": 0.208}, "Sn": {"Vzz_1e21_V_per_m2": -0.015, "asymmetry": 0.0}, "Cl": {"Vzz_1e21_V_per_m2": -9.16, "asymmetry": 0.53, "Vzz_axis": "at 81° to its shortest bond (to Mn)", "isotope": "35Cl", "quadrupole_coupling_size_MHz": 18.1, "highest_NQR_line_MHz": 9.47}}}, "ground_state": {"method": "r²SCAN+U+rVV10", "program": "dft", "energy_above_hull_meV_per_atom": 27, "magnetic_order": "antiferromagnetic"}, "notes_on_the_results": {"notes": ["By Löwdin's projections, Cl's p orbital along the axis of Vzz holds 1.96 electrons, and the two across it 1.82 each on average. These counts move charge from anions to cations, so they compare only between sites with like neighbours, and to about 0.03 electron. In our tests an imbalance of under 0.2 electron followed the gradient poorly."]}, "run_times": {"this_property": ["r²SCAN+U+rVV10 single point with electric field gradients (18 atoms, 108 k-points, spin-polarised): 57 s on 16 vCPUs (Intel Xeon).", "r²SCAN+U+rVV10 single point (18 atoms, 108 k-points, spin-polarised): 50 s on 16 vCPUs (Intel Xeon).", "Together these used 29 vCPU-minutes."]}}